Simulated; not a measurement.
{"material": "amorphous Ge₈S₈₃Te₉", "nominal_atomic_percent": {"Ge": 8.0, "S": 83.0, "Te": 9.0}, "how_its_cells_were_made": "A learned potential (a NEP) cooled 6 melts of about 100 atoms (starting temperature 1200 K) at 0.7 K/ps, under 0.3 GPa, and another, PET-MAD, annealed them. VASP, in r²SCAN+rVV10 without spin, then relaxed each glass's atoms and volume at 0 K. The melts were cooled under a load, which was chosen to bring six trial glasses near their measured densities. So fast a quench leaves more disorder than a real glass has, and the composition may really crystallise or unmix.", "cell": "Number 3 of 6. One cell's values scatter about the glass's.", "atoms_in_the_cell": {"Ge": 8, "S": 83, "Te": 9}, "structure": {"method": "A learned potential's quench, last relaxed in r²SCAN+rVV10 by our DFT code.", "cubic_cell_side_angstrom": 13.958, "positions_angstrom": {"Ge": [[10.47, 10.44, 1.02], [1.2, 11.35, 6.74], [0.45, 2.8, 10.55], [2.86, 6.43, 4.92], [0.48, 4.93, 3.19], [6.26, 11.41, 3.25], [3.66, 1.01, 10.95], [10.11, 7.17, 0.04]], "S": [[5.01, 2.82, 11.07], [10.58, 8.18, 4.53], [7.68, 10.36, 6.21], [5.21, 8.26, 13.5], [9.77, 2.96, 3.13], [8.23, 0.14, 9.08], [11.88, 10.66, 6.29], [9.71, 4.86, 6.53], [2.66, 9.76, 4.13], [1.67, 0.53, 2.22], [12.7, 4.03, 4.33], [12.51, 1.5, 1.78], [7.71, 5.2, 6.24], [9.63, 12.2, 2.15], [11.63, 7.39, 6.01], [3.75, 8.08, 3.65], [3.35, 13.92, 9.04], [5.89, 10.11, 0.13], [9.21, 5.21, 0.56], [0.46, 4.11, 1.09], [13.72, 10.34, 5.27], [0.8, 7.0, 5.54], [7.65, 12.35, 1.66], [1.47, 7.54, 0.52], [0.49, 8.48, 8.68], [3.77, 4.84, 0.45], [13.8, 10.61, 0.19], [0.09, 0.44, 0.91], [9.63, 2.99, 9.94], [4.34, 6.29, 6.58], [4.71, 10.82, 1.68], [10.57, 13.85, 5.07], [4.64, 1.73, 5.96], [7.39, 5.78, 9.49], [6.0, 7.31, 9.66], [6.89, 9.13, 9.21], [9.22, 8.66, 1.47], [8.45, 3.3, 11.58], [1.28, 13.46, 5.84], [10.58, 10.4, 4.84], [13.52, 2.45, 5.36], [4.29, 13.73, 12.74], [13.81, 12.14, 8.49], [3.22, 10.36, 9.11], [8.91, 9.64, 12.18], [1.68, 1.64, 11.91], [7.09, 12.83, 10.04], [0.27, 1.78, 8.56], [7.78, 1.57, 5.25], [0.14, 7.14, 3.58], [10.39, 6.58, 7.48], [12.53, 3.38, 0.87], [2.55, 4.47, 3.87], [12.29, 7.29, 0.29], [9.24, 2.14, 13.13], [3.11, 5.48, 8.03], [5.15, 13.01, 4.26], [1.42, 6.97, 12.54], [10.63, 10.63, 12.72], [11.18, 9.49, 9.33], [9.45, 7.67, 11.9], [3.14, 10.31, 6.09], [7.86, 2.17, 3.3], [3.0, 12.15, 12.55], [11.4, 3.93, 10.32], [12.39, 2.51, 11.49], [4.21, 2.85, 0.39], [2.92, 2.46, 6.69], [8.55, 13.62, 5.24], [0.64, 4.93, 10.05], [7.67, 12.84, 12.19], [5.73, 2.55, 12.99], [10.03, 12.99, 8.57], [6.09, 10.04, 7.54], [2.43, 8.42, 9.24], [3.56, 3.51, 8.36], [1.55, 9.64, 0.66], [7.14, 9.63, 4.38], [12.56, 10.58, 1.88], [5.14, 5.77, 1.7], [0.23, 11.57, 10.35], [6.85, 4.5, 7.99], [6.36, 6.76, 0.38]], "Te": [[13.81, 3.83, 7.41], [11.23, 0.63, 7.32], [13.0, 9.24, 10.6], [4.29, 10.56, 11.29], [13.07, 6.11, 12.12], [4.79, 13.37, 6.85], [9.74, 13.92, 12.29], [9.53, 5.33, 2.98], [0.69, 12.7, 3.65]]}}, "density": {"method": "The volume that VASP's r²SCAN+rVV10 gave after the learned potential's quench.", "known_error": "It was about 4% under the measured density in 32 chalcogenide glasses and films.", "g_per_cm3": 2.68}, "thermal_conductivity": {"method": "Calculated by the harmonic theory of Allen and Feldman, in r²SCAN+rVV10 without spin, by our plane-wave PAW DFT code. That relaxed the cell's atoms again at its volume, to 0.003 eV/Å, and found its force constants by perturbation theory, at 300 eV and Γ. They were interpolated to 4×4×4 wavevectors. The long-ranged forces of the Born charges are left out in this cell, where the filled and empty levels at that k-point, which may be a defect's, lie within 0.5 eV, and the levels there are smeared by 0.05 eV. A mode's diffusivity sums its couplings to the others by the heat flux, and we gave that sum's delta function a Gaussian's standard deviation of 0.57 meV, which is four spacings of the lower half of the modes. The modes have Bose–Einstein statistics, and the structure is frozen at every temperature. Anharmonicity, the long free paths of sound waves, any electrons' heat and a film's interfaces are left out.", "known_error": "It usually reads low, and it failed its check on changes. For about 35 chalcogenide glasses and films at room temperature, it gave a median of about 0.75 of the measured value, and 0.6 to 1.15 for eight in ten. Most bulk selenides read about 0.7, as did Ge₂Sb₂Te₅, the best-measured film, while one laboratory's films and two Te-rich glasses mostly read high. It followed the changes among bulk Ge–Ga–Se glasses, but among like tellurides it did worse than assuming none. Other temperatures are unchecked, and many such glasses soften or crystallise below 600 K.", "at_300_k_w_per_m_k": 0.156, "along_x_y_and_z_at_300_k_w_per_m_k": [0.15, 0.16, 0.158], "by_temperature_w_per_m_k": {"100 K": 0.14, "150 K": 0.149, "200 K": 0.153, "250 K": 0.155, "300 K": 0.156, "400 K": 0.157, "500 K": 0.158, "600 K": 0.158}}, "run_times": ["r²SCAN+rVV10 relaxation, perturbation theory and Allen–Feldman sums in our DFT code (100 atoms): 556 s on 16 vCPUs (AMD EPYC)."]}